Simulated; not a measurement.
{"series": "Ions by the loss of Cl from CoCl2X, in the gas", "what_changes": "the ligand X", "about": "These values are gathered from the members' own records, and the series may have further members that aren't given here. A pair of members is compared in the methods that have both. The methods disagree on it if two put it in opposite orders, each by more than any stated margin, and it's otherwise too close to tell if one is within that margin. Signs are counted likewise. A percentage is null where the mean size is within the margin. Agreement between methods doesn't show that they're right.", "quantities": [{"quantity": "the threshold at 0 K of dissociative attachment, with the electron on what is lost, in eV", "methods_and_checks": ["A threshold is the least energy that an electron has to bring for the parts at rest, with no barrier or resonance calculated, and a negative one means that the step gives out energy. Single points in PySCF, in a triple-zeta basis with diffuse functions (quadruple zeta for CCSD(T)), on ωB97X-D3(BJ) structures, with a shared spin–orbit shift and, unless the value is vertical, zero-point energy. A member may never have been made. Each ion has the lowest form that any start reached. Other isomers weren't searched for, and may lie lower. Thresholds of attachment aren't checked against measurements."], "members": [{"member": "e⁻ + CoHCl2 → CoHCl + Cl⁻ (X = H)", "note": "In the reference determinant of CCSD(T), CoHCl2 is a mixture of spins (⟨S²⟩ is 2.32, against 2.00 for a pure triplet), which makes CCSD(T) and B2GP-PLYP-D3(BJ) less sure.", "ωB97M-V": -0.94, "PBE0-D3(BJ)": -0.78, "r²SCAN-D4": -0.29, "B2GP-PLYP-D3(BJ)": -1.15, "CCSD(T)": -0.71}, {"member": "e⁻ + CoFCl2 → CoFCl + Cl⁻ (X = F)", "ωB97M-V": -1.76, "PBE0-D3(BJ)": -1.45, "r²SCAN-D4": -0.81, "B2GP-PLYP-D3(BJ)": -1.78, "CCSD(T)": -1.52}, {"member": "e⁻ + CoCl3 → CoCl2 + Cl⁻ (X = Cl)", "ωB97M-V": -1.98, "PBE0-D3(BJ)": -1.58, "r²SCAN-D4": -1.04, "B2GP-PLYP-D3(BJ)": -1.86, "CCSD(T)": -1.7}, {"member": "e⁻ + CoCl2Br → CoClBr + Cl⁻ (X = Br)", "ωB97M-V": -1.95, "PBE0-D3(BJ)": -1.55, "r²SCAN-D4": -1.0, "B2GP-PLYP-D3(BJ)": -1.79, "CCSD(T)": -1.66}, {"member": "e⁻ + CoCl2(NH2) → CoCl(NH2) + Cl⁻ (X = NH2, amido)", "note": "In B2GP-PLYP-D3(BJ), CoCl2(NH2) slid away from the electronic state that it started in. In r²SCAN-D4 and B2GP-PLYP-D3(BJ), CoCl(NH2) slid away from the electronic state that it started in.", "ωB97M-V": -1.46, "PBE0-D3(BJ)": -1.16, "r²SCAN-D4": -0.71, "B2GP-PLYP-D3(BJ)": -1.66, "CCSD(T)": -1.28}, {"member": "e⁻ + CoCl2(OH) → CoCl(OH) + Cl⁻ (X = OH, hydroxo)", "ωB97M-V": -1.75, "PBE0-D3(BJ)": -1.38, "r²SCAN-D4": -0.9, "B2GP-PLYP-D3(BJ)": -1.69, "CCSD(T)": -1.47}], "agreement": {"margin": 0.05, "all methods": {"on_each_member's_sign": {"agree": 6, "disagree": 0}, "on_each_pair's_order": {"agree": 11, "disagree": 1, "too_close_to_tell": 3}}, "PBE0-D3(BJ) against ωB97M-V": {"on_each_member's_sign": {"agree": 6, "disagree": 0}, "on_each_pair's_order": {"agree": 13, "disagree": 0, "too_close_to_tell": 2}, "mean_difference": 0.323, "mean_absolute_difference_as_percent_of_the_mean_size": 19.7, "mean_absolute_difference_in_changes_between_members_as_percent_of_their_mean_size": 23.4}, "r²SCAN-D4 against ωB97M-V": {"on_each_member's_sign": {"agree": 6, "disagree": 0}, "on_each_pair's_order": {"agree": 13, "disagree": 0, "too_close_to_tell": 2}, "mean_difference": 0.848, "mean_absolute_difference_as_percent_of_the_mean_size": 51.7, "mean_absolute_difference_in_changes_between_members_as_percent_of_their_mean_size": 32.8}, "B2GP-PLYP-D3(BJ) against ωB97M-V": {"on_each_member's_sign": {"agree": 6, "disagree": 0}, "on_each_pair's_order": {"agree": 11, "disagree": 0, "too_close_to_tell": 4}, "mean_difference": -0.015, "mean_absolute_difference_as_percent_of_the_mean_size": 7.8, "mean_absolute_difference_in_changes_between_members_as_percent_of_their_mean_size": 43.3}, "CCSD(T) against ωB97M-V": {"on_each_member's_sign": {"agree": 6, "disagree": 0}, "on_each_pair's_order": {"agree": 13, "disagree": 0, "too_close_to_tell": 2}, "mean_difference": 0.25, "mean_absolute_difference_as_percent_of_the_mean_size": 15.2, "mean_absolute_difference_in_changes_between_members_as_percent_of_their_mean_size": 11.1}}}, {"quantity": "the threshold at 0 K of dissociative ionisation, in eV", "methods_and_checks": ["A threshold is the least energy that an electron has to bring for the parts at rest, with no barrier or resonance calculated, and a negative one means that the step gives out energy. Single points in PySCF, in a triple-zeta basis with diffuse functions (quadruple zeta for CCSD(T)), on ωB97X-D3(BJ) structures, with a shared spin–orbit shift and, unless the value is vertical, zero-point energy. A member may never have been made. Each ion has the lowest form that any start reached. Other isomers weren't searched for, and may lie lower. The check that follows covers only the members that are marked as within it. On 16 measured thresholds of dissociative ionisation (of halomethanes, three hydrides and three carbonyls), ωB97M-V is off by a mean of 0.25 eV (2.1%), which passes the limit of 3% that was set beforehand, as do its trends."], "members": [{"member": "e⁻ + CoHCl2 → CoHCl⁺ (rearranged) + Cl + 2 e⁻ (X = H)", "note": "CoHCl⁺ has 1 stretched or broken Co–H bond (2.92 Å) and 1 new Cl–H contact at a bonding distance (1.29 Å). So this value isn't comparable with an intact ion's. ωB97M-V is 0.39 eV from CCSD(T) for this value, so the main value is unsure. In the reference determinant of CCSD(T), CoHCl2 is a mixture of spins (⟨S²⟩ is 2.32, against 2.00 for a pure triplet), which makes CCSD(T) and B2GP-PLYP-D3(BJ) less sure.", "ωB97M-V": 11.12, "PBE0-D3(BJ)": 11.34, "r²SCAN-D4": 12.08, "B2GP-PLYP-D3(BJ)": 10.67, "CCSD(T)": 11.51}, {"member": "e⁻ + CoFCl2 → CoFCl⁺ + Cl + 2 e⁻ (X = F)", "ωB97M-V": 12.72, "PBE0-D3(BJ)": 12.66, "r²SCAN-D4": 12.82, "B2GP-PLYP-D3(BJ)": 12.61, "CCSD(T)": 12.74}, {"member": "e⁻ + CoCl3 → CoCl2⁺ + Cl + 2 e⁻ (X = Cl)", "ωB97M-V": 12.43, "PBE0-D3(BJ)": 12.33, "r²SCAN-D4": 12.49, "B2GP-PLYP-D3(BJ)": 12.27, "CCSD(T)": 12.43}, {"member": "e⁻ + CoCl2Br → CoClBr⁺ + Cl + 2 e⁻ (X = Br)", "ωB97M-V": 12.24, "PBE0-D3(BJ)": 12.14, "r²SCAN-D4": 12.3, "B2GP-PLYP-D3(BJ)": 12.43, "CCSD(T)": 12.39}, {"member": "e⁻ + CoCl2(NH2) → CoCl(NH2)⁺ + Cl + 2 e⁻ (X = NH2, amido)", "note": "In B2GP-PLYP-D3(BJ), CoCl2(NH2) slid away from the electronic state that it started in. The triplet of CoCl(NH2)⁺ lies too close to its quintet to be sure of its spin.", "ωB97M-V": 11.39, "PBE0-D3(BJ)": 11.43, "r²SCAN-D4": 11.78, "B2GP-PLYP-D3(BJ)": 11.12, "CCSD(T)": 11.54}, {"member": "e⁻ + CoCl2(OH) → CoCl(OH)⁺ + Cl + 2 e⁻ (X = OH, hydroxo)", "ωB97M-V": 12.01, "PBE0-D3(BJ)": 11.94, "r²SCAN-D4": 12.13, "B2GP-PLYP-D3(BJ)": 11.85, "CCSD(T)": 12.05}], "agreement": {"margin": 0.05, "all methods": {"on_each_member's_sign": {"agree": 6, "disagree": 0}, "on_each_pair's_order": {"agree": 12, "disagree": 2, "too_close_to_tell": 1}}, "PBE0-D3(BJ) against ωB97M-V": {"on_each_member's_sign": {"agree": 6, "disagree": 0}, "on_each_pair's_order": {"agree": 15, "disagree": 0}, "mean_difference": -0.0117, "mean_absolute_difference_as_percent_of_the_mean_size": 0.8, "mean_absolute_difference_in_changes_between_members_as_percent_of_their_mean_size": 17.9}, "r²SCAN-D4 against ωB97M-V": {"on_each_member's_sign": {"agree": 6, "disagree": 0}, "on_each_pair's_order": {"agree": 13, "disagree": 1, "too_close_to_tell": 1}, "mean_difference": 0.282, "mean_absolute_difference_as_percent_of_the_mean_size": 2.4, "mean_absolute_difference_in_changes_between_members_as_percent_of_their_mean_size": 48.5}, "B2GP-PLYP-D3(BJ) against ωB97M-V": {"on_each_member's_sign": {"agree": 6, "disagree": 0}, "on_each_pair's_order": {"agree": 14, "disagree": 1}, "mean_difference": -0.16, "mean_absolute_difference_as_percent_of_the_mean_size": 1.9, "mean_absolute_difference_in_changes_between_members_as_percent_of_their_mean_size": 32.4}, "CCSD(T) against ωB97M-V": {"on_each_member's_sign": {"agree": 6, "disagree": 0}, "on_each_pair's_order": {"agree": 13, "disagree": 0, "too_close_to_tell": 2}, "mean_difference": 0.125, "mean_absolute_difference_as_percent_of_the_mean_size": 1.0, "mean_absolute_difference_in_changes_between_members_as_percent_of_their_mean_size": 21.6}}}, {"quantity": "the threshold at 0 K of dissociative attachment, with the electron on what remains, in eV", "methods_and_checks": ["A threshold is the least energy that an electron has to bring for the parts at rest, with no barrier or resonance calculated, and a negative one means that the step gives out energy. Single points in PySCF, in a triple-zeta basis with diffuse functions (quadruple zeta for CCSD(T)), on ωB97X-D3(BJ) structures, with a shared spin–orbit shift and, unless the value is vertical, zero-point energy. A member may never have been made. Each ion has the lowest form that any start reached. Other isomers weren't searched for, and may lie lower. Thresholds of attachment aren't checked against measurements."], "members": [{"member": "e⁻ + CoHCl2 → CoHCl⁻ + Cl (X = H)", "note": "In the reference determinant of CCSD(T), CoHCl2 is a mixture of spins (⟨S²⟩ is 2.32, against 2.00 for a pure triplet), which makes CCSD(T) and B2GP-PLYP-D3(BJ) less sure.", "ωB97M-V": 0.55, "PBE0-D3(BJ)": 0.78, "r²SCAN-D4": 1.07, "B2GP-PLYP-D3(BJ)": 0.13, "CCSD(T)": 0.8}, {"member": "e⁻ + CoFCl2 → CoFCl⁻ + Cl (X = F)", "note": "In the reference determinant of CCSD(T), CoFCl⁻ is a mixture of spins (⟨S²⟩ is 2.19, against 2.00 for a pure triplet), which makes CCSD(T) and B2GP-PLYP-D3(BJ) less sure.", "ωB97M-V": -0.48, "PBE0-D3(BJ)": -0.1, "r²SCAN-D4": 0.34, "B2GP-PLYP-D3(BJ)": -0.39, "CCSD(T)": -0.26}, {"member": "e⁻ + CoCl3 → CoCl2⁻ + Cl (X = Cl)", "note": "In the reference determinant of B2GP-PLYP-D3(BJ), CoCl2⁻ is a mixture of spins (⟨S²⟩ is 2.17, against 2.00 for a pure triplet), which makes B2GP-PLYP-D3(BJ) less sure.", "ωB97M-V": -0.92, "PBE0-D3(BJ)": -0.48, "r²SCAN-D4": 0.01, "B2GP-PLYP-D3(BJ)": -1.05, "CCSD(T)": -0.66}, {"member": "e⁻ + CoCl2Br → CoClBr⁻ + Cl (X = Br)", "ωB97M-V": -0.97, "PBE0-D3(BJ)": -0.51, "r²SCAN-D4": 0.0, "B2GP-PLYP-D3(BJ)": -1.09, "CCSD(T)": -0.69}, {"member": "e⁻ + CoCl2(NH2) → CoCl(NH2)⁻ + Cl (X = NH2, amido)", "note": "In B2GP-PLYP-D3(BJ), CoCl2(NH2) slid away from the electronic state that it started in. In the reference determinant of B2GP-PLYP-D3(BJ), CoCl(NH2)⁻ is a mixture of spins (⟨S²⟩ is 2.42, against 2.00 for a pure triplet), which makes B2GP-PLYP-D3(BJ) less sure.", "ωB97M-V": 0.39, "PBE0-D3(BJ)": 0.78, "r²SCAN-D4": 1.17, "B2GP-PLYP-D3(BJ)": 0.23, "CCSD(T)": 0.51}, {"member": "e⁻ + CoCl2(OH) → CoCl(OH)⁻ + Cl (X = OH, hydroxo)", "note": "In the reference determinant of CCSD(T), CoCl(OH)⁻ is a mixture of spins (⟨S²⟩ is 2.20, against 2.00 for a pure triplet), which makes CCSD(T) and B2GP-PLYP-D3(BJ) less sure.", "ωB97M-V": -0.03, "PBE0-D3(BJ)": 0.35, "r²SCAN-D4": 0.76, "B2GP-PLYP-D3(BJ)": 0.08, "CCSD(T)": 0.18}], "agreement": {"margin": 0.05, "all methods": {"on_each_member's_sign": {"agree": 2, "disagree": 1, "too_close_to_tell": 3}, "on_each_pair's_order": {"agree": 12, "disagree": 1, "too_close_to_tell": 2}}, "PBE0-D3(BJ) against ωB97M-V": {"on_each_member's_sign": {"agree": 5, "disagree": 0, "too_close_to_tell": 1}, "on_each_pair's_order": {"agree": 13, "disagree": 0, "too_close_to_tell": 2}, "mean_difference": 0.38, "mean_absolute_difference_as_percent_of_the_mean_size": 68.3, "mean_absolute_difference_in_changes_between_members_as_percent_of_their_mean_size": 11.2}, "r²SCAN-D4 against ωB97M-V": {"on_each_member's_sign": {"agree": 2, "disagree": 1, "too_close_to_tell": 3}, "on_each_pair's_order": {"agree": 13, "disagree": 1, "too_close_to_tell": 1}, "mean_difference": 0.802, "mean_absolute_difference_as_percent_of_the_mean_size": 144.0, "mean_absolute_difference_in_changes_between_members_as_percent_of_their_mean_size": 22.8}, "B2GP-PLYP-D3(BJ) against ωB97M-V": {"on_each_member's_sign": {"agree": 5, "disagree": 0, "too_close_to_tell": 1}, "on_each_pair's_order": {"agree": 12, "disagree": 1, "too_close_to_tell": 2}, "mean_difference": -0.105, "mean_absolute_difference_as_percent_of_the_mean_size": 30.8, "mean_absolute_difference_in_changes_between_members_as_percent_of_their_mean_size": 28.5}, "CCSD(T) against ωB97M-V": {"on_each_member's_sign": {"agree": 5, "disagree": 0, "too_close_to_tell": 1}, "on_each_pair's_order": {"agree": 14, "disagree": 0, "too_close_to_tell": 1}, "mean_difference": 0.223, "mean_absolute_difference_as_percent_of_the_mean_size": 40.1, "mean_absolute_difference_in_changes_between_members_as_percent_of_their_mean_size": 8.2}}}]}